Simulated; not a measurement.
{"material": "Imm2 Cu₂SnTe₃(101) on Fm-3m ThN(111)", "family": "joints between two conductors", "design": {"substrate": "ThN", "film": "Cu2SnTe3", "fit": 1}, "method": "One abrupt interface between two stoichiometric slabs in vacuum, at 0 K, with the film strained to the substrate. Indices are on the axes of each space group's standard setting. Each crystal was relaxed beforehand in r²SCAN+rVV10 in VASP. The learned potential PET-MAD ranked its faces and endings, and with D3 chose the arrangement, and but for magnetic metals and some other magnets set the film's thinning and inner displacements and each slab's far face, which DFT holds as they are. r²SCAN+rVV10 in our DFT code (PAW, 480 eV, dipole correction) relaxed up to 6 Å on each side of the interface, and the same atoms of each slab alone, for up to three pairs of endings. The values are those of the pair with the highest work of separation less the cost of its two cuts, which is the potential's less what the bare slabs gain in DFT.", "check_against_measurements": {"summary": "The works were compared with published values for 30 pairs. The 6 pairs of solid elements, whose values rest on estimated surface energies, were 0.27 J/m² off (root mean square), but the 24 of a metal on a carbide, nitride or boride, mostly measured as liquid drops and then raised by 28% (the median by which the solid metals' calculated surface energies exceed their liquids' measured surface tensions), were 1.3 J/m² too high on average, and their differences hardly beat predicting none (1.15 against 1.26 J/m²). The work functions of 41 faces, nearly all of elements, were 0.31 eV off, and 0.11 eV too low on average. Works between other compounds, and the distance, are unchecked. About a fifth of the library was added after this comparison: most of its magnets, ordered alloys and semimetals, every crystal of over 24 atoms, and those with Pr, Nd or a noble gas.", "properties": {"work of separation": {"bar": "missed, with an error in a change of 1.18 J/m², against a bar of 0.45 and 1.44 for predicting no change", "least_change_taken_as_resolved": "1.45 J/m²"}, "contact potential": {"bar": "missed, with an error in a change of 0.41 eV, against a bar of 0.30 and 0.82 for predicting no change", "least_change_taken_as_resolved": "0.45 eV"}}}, "warnings": ["Nothing tests how far the two crystals would react in time, or whether this interface could be grown. Other faces, endings or oxygen contents can give very different values."], "caution": "Some of these results are doubtful; see the notes after them.", "substrate": {"formula": "ThN", "space_group": "Fm-3m", "lattice_lengths_A": [5.16, 5.16, 5.16], "face": "(111)", "cells_in_the_ending": 1, "outer_planes_before_relaxing": "Th, N at 1.5 Å, Th at 3.0 Å", "on_the_relaxed_bare_face": "each element's outermost atom lies at a depth of 0.0 Å for Th and 1.4 Å for N", "bare_work_function_eV": 3.71}, "film": {"formula": "Cu2SnTe3", "space_group": "Imm2", "lattice_lengths_A": [4.349, 12.919, 6.039], "face": "(101)", "cells_in_the_ending": 1, "outer_planes_before_relaxing": "Cu₂Sn, Te₃ at 0.9 Å", "on_the_relaxed_bare_face": "each element's outermost atom lies at a depth of 0.0 Å for Sn, 1.3 Å for Cu and 1.4 Å for Te", "note": "The lattice lengths are the unstrained crystal's, and the bare levels the strained film's.", "bare_work_function_eV": 4.34}, "fit": "1 cell of Cu₂SnTe₃(101) on 4 of ThN(111), with [1-1-1] along [10-1], in 46.1 Å² and 56 atoms; the film is strained by −1.9% and −2.2% in the plane and +1.8% along its normal", "values": {"work_of_separation_J_per_m2": 2.15, "shortest_distance_across_A": 2.91, "contact_potential_eV": 0.63}, "standard_errors": {}, "definitions": {"work_of_separation_J_per_m2": "The energy to part the interface into two relaxed slabs, with the film still strained.", "shortest_distance_across_A": "The shortest distance between an atom of the substrate and one of the film.", "contact_potential_eV": "The film's work function less the substrate's, on the bare faces that join."}, "search": ["the learned potential PET-MAD, with D3's dispersion, relaxed 32 placings of 2 pairs of endings, and has a work of separation of 2.12 J/m² for this one", "ThN ends, before relaxing and in one cell of its face, in Th, N at 1.5 Å, Th at 3.0 Å", "Cu₂SnTe₃ ends, before relaxing and in one cell of its face, in Cu₂Sn, Te₃ at 0.9 Å"], "other_endings": [], "bonding": "shortest distance across 2.91 Å (Cu–Th, the film's atom first); contacts within 1.17 times their covalent radii and 0.7 Å of both atoms' shortest: Cu–Th 13.0 per nm² at 2.91–3.44 Å, Te–Th 13.0 per nm² at 3.15–3.50 Å, Sn–Th 6.5 per nm² at 3.30–3.70 Å", "structure": {"cell_A": [[7.298, 0.0, 0.0], [-3.649, 6.32, 0.0], [0.0, 0.0, 38.4]], "symbols": "N Th N Th N Th N Th N Th N Th N Th N Th N Th N Th N Th N Th N Th N Th N Th N Th Te Te Te Sn Cu Cu Te Te Te Sn Cu Cu Te Te Te Sn Cu Cu Te Te Te Sn Cu Cu", "substrate_atoms": 32, "positions_from_the_learned_potential_A": [[1.82, 1.05, 7.5], [7.3, 0.0, 8.27], [-0.0, 2.11, 10.13], [1.82, 1.05, 11.38], [3.65, 6.31, 12.83], [-0.01, 2.11, 14.36], [1.79, 1.05, 15.8], [7.29, 0.02, 17.27], [-0.01, 4.21, 7.5], [5.47, 3.16, 8.27], [-1.82, 5.27, 10.13], [-0.0, 4.21, 11.38], [5.47, 3.16, 12.84], [-1.84, 5.26, 14.35], [-0.03, 4.13, 15.77], [-1.84, 3.22, 17.37], [5.47, 1.05, 7.5], [3.65, 0.0, 8.27], [3.65, 2.11, 10.13], [5.47, 1.05, 11.38], [3.65, 0.0, 12.84], [3.66, 2.12, 14.36], [5.52, 1.14, 15.81], [0.08, 6.26, 17.06], [3.64, 4.21, 7.5], [1.82, 3.16, 8.27], [1.82, 5.27, 10.13], [3.65, 4.21, 11.38], [1.83, 3.16, 12.84], [1.84, 5.25, 14.34], [3.66, 4.22, 15.87], [1.83, 3.13, 17.23], [0.58, 1.32, 30.87], [3.95, 3.58, 30.87], [0.57, 5.84, 30.9], [-0.73, 3.58, 30.05], [2.92, 1.47, 29.88], [2.91, 5.69, 29.89], [3.01, 5.52, 27.33], [2.73, 1.47, 27.33], [-0.65, 3.73, 27.14], [5.3, 1.39, 26.38], [-1.99, 5.75, 26.29], [1.77, 3.58, 26.32], [1.77, 3.38, 23.77], [-2.16, 5.63, 23.76], [5.26, 1.57, 23.44], [0.36, 5.45, 22.6], [4.0, 3.68, 22.58], [0.42, 1.43, 22.99], [1.0, 1.7, 20.5], [3.68, 4.26, 19.93], [5.41, 0.95, 19.64], [0.37, 4.55, 19.84], [3.17, 1.77, 19.4], [-1.74, 5.91, 19.38]], "relaxed_positions_A": [[1.82, 1.05, 7.5], [7.3, 0.0, 8.27], [-0.0, 2.11, 10.13], [1.82, 1.05, 11.38], [3.65, 6.33, 12.84], [-0.0, 2.11, 14.39], [1.79, 1.06, 15.91], [7.29, 0.01, 17.34], [-0.01, 4.21, 7.5], [5.47, 3.16, 8.27], [-1.82, 5.27, 10.13], [-0.0, 4.21, 11.38], [5.48, 3.16, 12.85], [-1.84, 5.27, 14.37], [-0.07, 4.13, 15.85], [-1.86, 3.2, 17.43], [5.47, 1.05, 7.5], [3.65, 0.0, 8.27], [3.65, 2.11, 10.13], [5.47, 1.05, 11.38], [3.65, -0.0, 12.83], [3.65, 2.12, 14.37], [5.52, 1.15, 15.89], [0.04, 6.29, 17.15], [3.64, 4.21, 7.5], [1.82, 3.16, 8.27], [1.82, 5.27, 10.13], [3.65, 4.21, 11.38], [1.82, 3.16, 12.83], [1.83, 5.27, 14.38], [3.69, 4.21, 15.88], [1.84, 3.18, 17.31], [0.56, 1.29, 31.03], [3.94, 3.56, 31.02], [0.56, 5.82, 31.05], [-0.74, 3.56, 30.21], [2.91, 1.44, 30.04], [2.9, 5.67, 30.04], [3.0, 5.5, 27.49], [2.71, 1.44, 27.48], [-0.66, 3.71, 27.3], [5.29, 1.36, 26.54], [-2.0, 5.72, 26.45], [1.76, 3.55, 26.47], [1.76, 3.35, 23.93], [-2.17, 5.6, 23.91], [5.25, 1.55, 23.55], [0.35, 5.43, 22.76], [3.98, 3.66, 22.74], [0.41, 1.4, 23.14], [1.06, 1.7, 20.67], [3.72, 4.22, 20.07], [5.45, 0.93, 19.73], [0.43, 4.6, 19.97], [3.17, 1.75, 19.47], [-1.75, 5.92, 19.52]], "largest_force_eV_per_A": 0.056}, "notes_on_the_results": {"warnings": ["Cu₂SnTe₃ has few states at its Fermi level, which its faces, strain or doping can therefore move, and it's calculated without spin–orbit coupling.", "The joined cell has rearranged, moving an atom of Cu in Cu₂SnTe₃ by 2.7 Å, and another search could end elsewhere.", "The crystals have begun to react or mix, and the values include that. These atoms have lost at least half of their shortest bonds to their own crystal, and are bonded to the other: 1 Te of Cu₂SnTe₃ (from Sn to Th)."]}, "run_times": ["structure search with the learned potential PET-MAD and D3 (56 atoms): 171 s on 16 vCPUs (AMD EPYC).", "r²SCAN+rVV10 relaxation of a slab in our DFT code, 3 runs (24 to 56 atoms): 31 to 238 s each on 16 vCPUs (AMD EPYC).", "r²SCAN+rVV10 single point of a slab in our DFT code, 3 runs (24 to 56 atoms): 91 to 538 s each on 16 vCPUs (AMD EPYC)."]}